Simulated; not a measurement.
{"formula": "ThAuSi", "space_group": "P-6m2", "property": "dilute substitutional solute", "of": {"solute": "Sb"}, "method": {"name": "r²SCAN supercell, relaxed in a fixed cell and corrected for its strain", "program": "dft", "known_error": "In pure non-magnetic metals, plain r²SCAN missed 22 measured heats of solution by 0.13 eV on average and up to 0.5, 32 changes of volume by 0.6 Å³ and up to 3.8, with transition metals' the worst, and 18 bindings with a vacancy by 0.07 eV and up to 0.2, and all three heats at saturation were 0.3 to 0.7 eV too high; no compound was checked."}, "notes": ["One atom of Sb took the place of one of Si or Au or Th in a supercell of 48 atoms that repeats every 11.2 Å, and the atoms were relaxed in the fixed cell. Each of three unlike sites was calculated.", "The values leave out spin–orbit coupling."], "values": {"replaces": "Si", "heat_of_solution_from_its_element_eV": -1.0, "chemical_potential_of_the_replaced_atom_for_that_heat_from_its_element_eV": -1.19, "heat_of_solution_at_saturation_eV": 0.4, "change_of_volume_Å3_per_solute_atom": 10.7}, "structure": {"cell": {"a": 4.285, "c": 4.202}, "sites": [["Th", "1a", 0, 0, 0], ["Au", "1d", "1/3", "2/3", 0.5], ["Si", "1f", "2/3", "1/3", 0.5]], "relaxed_in": "r²SCAN", "starting_structure": "a measured one from the Crystallography Open Database"}, "ground_state": {"method": "r²SCAN", "program": "dft", "energy_above_hull_meV_per_atom": 0, "magnetic_order": "none"}, "notes_on_the_results": {"notes": ["Its heat of solution on Si is −1.00 eV, counted from rhombohedral Sb (space group R-3m), so dissolving it gives off heat. That is for the growth of the host that favours the solute most, with a chemical potential, counted from the element at 0 K, of −1.19 eV for Si, in equilibrium with solid Th₃Si₂ from the Materials Project and solid Th₇Au₁₀ (structure by analogy). The heat would be −0.31 eV on Au and 0.95 eV on Th, in the growth that favours each. So those differences needn't be site preferences. The Sb prefers the site of Si to that of Au by 0.76 eV where the host is grown poorest in Si, the site of Si to that of Au by 0.47 eV where it is poorest in Au, and the site of Si to that of Au by 0.58 eV where it is poorest in Th. At saturation the heat on Si is 0.40 eV, with chemical potentials, counted from the elements at 0 K, of −0.54 eV for Sb and −0.33 eV for Si, in equilibrium with solid Th₃Sb₄ from the Materials Project, solid Th₃Au₄Si₄ from Alexandria and solid Th₁₄Au₅₁ from the Materials Project. That heat depends on how stable solid Th₃Au₄Si₄ really is, for which only a predicted structure was used. The higher the heat at saturation, the less dissolves.", "With the Sb on Si, relaxing moves the nearest atoms: 3 Au by 0.18 Å outwards. The Sb stays on the site, and as nearest neighbours has 3 Au at 2.66 Å. By the cell's stress and the host's bulk modulus, each atom of Sb would swell the crystal by 10.7 Å³, or 48% of a mean atom's volume. For the fixed cell's strain, 0.03 eV has been taken off its energy there. This state has no moments, and no run started with one on the solute.", "On Au the Sb would change the volume by +4.0 Å³, and has 3 Si at 2.65 Å. On Th it would change the volume by +0.5 Å³, ends 0.88 Å off the site, and has 2 Si at 2.85 Å and 4 Au at 3.02 Å.", "No site between the atoms was calculated. Each cell was relaxed again after the Sb had been pushed 0.3 Å off its place, so that no symmetry could hold it. That gained no more than 0.02 eV. A lower form may still have been missed. Zero-point motion and the entropy of vibrations are left out."]}, "run_times": {"this_property": ["Choice of a supercell: 2 s on 16 vCPUs (Intel Xeon).", "r²SCAN single point, 3 runs (3 atoms, 2,000 k-points): 15 to 29 s each on 4 vCPUs, summing to 68 s.", "r²SCAN single point, 5 runs (48 atoms, 5×5×5 k-mesh): 60 s to 3.5 min each on 16 vCPUs (AMD EPYC), summing to 9.5 min.", "r²SCAN relaxation in a fixed cell, 10 runs (48 atoms, 16 k-points): from 25 s (4 steps) to 71 s (11 steps) on 16 vCPUs, summing to 8.0 min.", "Together these used 4.8 vCPU-hours.", "Its runs, timed or not, include those on the perfect crystal, but not any shared ones behind its elements' energies and its competing phases."]}}